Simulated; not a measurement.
{"formula": "YCuOTe", "space_group": "P4/nmm", "property": "lattice thermal conductivity", "of": {"temperature_K": 300}, "method": {"name": "the phonons' Boltzmann equation with three-phonon, four-phonon and isotope scattering, and wave-like tunnelling between branches, on forces from r²SCAN", "program": "The DFT code, phono3py 4.13 and FourPhonon 1.3, with our own scripts for the force constants", "known_error": "In our tests near 300 K, some in PBEsol, crystals that were too anharmonic for this method or had imaginary modes came out at 0.3 to 4 times the measured value."}, "notes": ["The crystal is taken as perfectly ordered, and any mixing of its elements on one kind of site, as in a solid solution, would usually lower the conductivity, and greatly if their masses differ widely.", "Wavevectors q are in the reciprocal axes of the conventional cell.", "The values leave out spin–orbit coupling.", "The remaining notes are on the crystal's structure and ground state.", "r²SCAN puts Cu's and Ag's filled d levels too high, so such a compound's gap is typically 0.6 to 1.1 eV too narrow, and can close.", "With spin–orbit coupling a gap in r²SCAN is usually too narrow, so it needn't be nearer the real one than the gap without."], "caution": "Some of these results are doubtful; see the notes after them.", "values": {"conductivity_W_per_m_K": null}, "structure": {"origin_choice": 2, "cell": {"a": 3.982, "c": 9.391}, "sites": [["Y", "2c", 0.25, 0.25, 0.3862], ["Cu", "2a", 0.75, 0.25, 0], ["O", "2b", 0.75, 0.25, 0.5], ["Te", "2c", 0.25, 0.25, 0.8141]], "relaxed_in": "r²SCAN", "starting_structure": "a calculated one from the Open Quantum Materials Database"}, "ground_state": {"method": "r²SCAN", "program": "dft", "energy_above_hull_meV_per_atom": 43, "magnetic_order": "none"}, "notes_on_the_results": {"notes": ["The conductivity isn't settled, since at 300 K the calculated widths of its phonons are on average 15.4% of their frequencies, counting none as over 100%, and we trust this perturbation theory only up to 8%. Without four-phonon scattering, whose calculated rates are unsure once they are so high, the mean width would be 7.2%. The fitted force constants give no imaginary phonon.", "The solution itself came to 1.43 W/(m K), as a mean over directions. That and the figures below may be far off, and count as no values. In our tests, crystals that were too anharmonic mostly came out at 0.4 to 0.9 times their measured conductivities, but CuI at 4 times. The force constants were fitted to the forces in 90 randomly displaced supercells, with Born charges found by perturbation theory with r²SCAN.", "By direction, the solution came to 1.88 W/(m K) in the plane of a and b, and 0.53 along c. These values by direction aren't settled, since the mesh of phonons is too coarse for them.", "The heat capacity is 2.02 MJ/(m³ K). In displacements as large as classical thermal motion's, the cubic forces are 19% of the harmonic ones. The strongest bonds set that figure, which says little of a loosely held atom. Over all the modes, most of which carry little heat, the phonons' widths are on average 15.4% of their frequencies, and would be 7.2% without four-phonon scattering. Four-phonon collisions make 15% of the scattering of those that carry the heat.", "Half of the heat is carried by phonons below 344 cm⁻¹, and nine tenths below 463, in a spectrum that reaches 560 and whose widest gap runs from 254 to 321. Half is carried by free paths of over 2.5 nm, in modes that hold 7.2% of the heat capacity. Half is carried by phonons that are faster than 2.7 km/s, and half by those that live longer than 0.83 ps. These medians follow whichever modes still carry the heat, so more scattering can raise them.", "By frequency, in steps of 100 cm⁻¹ from zero, the shares of the heat are 22, 18, 8, 25, 22 and 5%. By branch, counted from the lowest at each wavevector, the first 6 carry 2, 5, 9, 0, 1 and 1%, and the other 18 together 82%.", "These are the 8 modes with the largest shares of the heat on this mesh of 1,125 wavevectors, each with its number of equivalent wavevectors, its frequency, speed and lifetime, and their joint share: branch 3 at q = (0, 0, 1/5), ×2, 28 cm⁻¹, 3.9 km/s, 32 ps, 4.3%; branch 3 at q = (1/15, 0, 0), ×4, 27 cm⁻¹, 4.5 km/s, 13 ps, 3.5%; branch 2 at q = (1/15, 1/15, 0), ×4, 23 cm⁻¹, 2.7 km/s, 17 ps, 1.4%; branch 22 at q = (2/15, 1/15, 2/5), ×16, 466 cm⁻¹, 5.6 km/s, 1.3 ps, 1.0%; branch 21 at q = (2/15, 1/15, 2/5), ×16, 413 cm⁻¹, 6.7 km/s, 0.80 ps, 0.9%; branch 2 at q = (1/15, 0, 1/5), ×8, 22 cm⁻¹, 2.2 km/s, 6.4 ps, 0.9%; branch 21 at q = (1/5, 2/15, 2/5), ×16, 422 cm⁻¹, 4.6 km/s, 1.6 ps, 0.8%; branch 2 at q = (1/15, 0, 0), ×4, 13 cm⁻¹, 2.0 km/s, 11 ps, 0.6%. The modes nearest Γ also stand for the longer waves that the mesh misses, so their shares, and those of the lowest frequencies, depend on the mesh. The four-phonon rates are sampled at random, so the lifetime and share of a mode that is scattered mostly that way can be far off.", "It would be 31% higher without four-phonon scattering, the same with one isotope of each element, and 3% lower by relaxation times, which treat every collision as resisting the flow. The rise without four-phonon scattering is more than those collisions' share suggests, partly since it rests on modes with little other scattering, which are sampled coarsely. Tunnelling between modes gives 13% of it, or 0.19 W/(m K), which is left out of the shares of the heat above. Our own correction for the longest sound waves, which phono3py's mesh samples poorly, gives 4% of the conductivity. In grains of 100 nm, whose walls scatter every phonon, it is 1.34 W/(m K), or 94% as much. That includes 0.19 W/(m K) of tunnelling, which was calculated again with the walls' scattering added to the modes' widths. Of the heat in those grains, tunnelling aside, half is carried below 351 cm⁻¹ and nine tenths below 465, and the lowest three branches carry 12%. Tunnelling isn't calculated again for the mean values without four-phonon scattering and with one isotope of each element, but is held at 0.19 W/(m K).", "By the fitted force constants, the lowest optical mode at Γ is 50 cm⁻¹, moving the atoms mostly perpendicular to c, with 50% of its kinetic energy on Cu and 49% on Te; and the lowest mode of the waves that double the cell, at Z, is 29 cm⁻¹, moving the atoms mostly perpendicular to c, with 49% of its kinetic energy on Y, 27% on Te and 17% on Cu. Under 40 cm⁻¹ the fit can be off by tens of cm⁻¹, and can hide a weak instability. A mode can be low because its atoms are heavy, so these shares needn't show which atom is held most loosely.", "At 300 K its phonons are strongly damped. Heat then also shifts their frequencies, which is left out, and can change the value by a third or more.", "A separate calculation of its harmonic spectrum, by frozen waves, found no imaginary mode at its own wavevectors."]}, "run_times": {"this_property": ["Drawing of randomly displaced supercells: 1 s on 4 vCPUs (AMD EPYC).", "r²SCAN single point, 82 runs: from 24 s (24 atoms, 12 k-points) to 53 s (40 atoms, 2×2×2 k-mesh) on 4 vCPUs (Intel Xeon), summing to 51 min.", "r²SCAN single point, 12 runs: from 7 s (40 atoms, 12 k-points) to 23 s (40 atoms, 3×3×3 k-mesh) on 16 vCPUs, summing to 2.2 min.", "r²SCAN DFPT permittivity and Born charges with their ground state (8 atoms, 100 k-points, 500-point k-mesh for the density and further k-points of its own for the field's response): 1.8 min on 4 vCPUs (Intel Xeon).", "phono3py and FourPhonon, phonon Boltzmann transport with three-phonon scattering and randomly sampled four-phonon processes, after a fit of force constants to given forces (8 atoms, 1,125 three-phonon q-points): 2.4 min on 16 vCPUs (AMD EPYC).", "Together these used 4.8 vCPU-hours."]}}